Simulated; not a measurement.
{"formula": "YGaF6", "space_group": "Fm-3m", "property": "surface energy and band edges", "of": {"face": "(1 1 1)", "terminations": ["half a plane of F, with Ga at 1.09 Å beneath it as cut", "half a plane of F, with Y at 1.25 Å beneath it as cut"]}, "method": {"name": "r²SCAN on a slab", "program": "dft"}, "notes": ["The cut leaves half of one plane on each side, and a face that ends in a whole plane can have very different values.", "The cut breaks 5.3 Ga–F (1.89 Å) and 5.3 Y–F (2.17 Å) bonds per nm², for the two new faces together.", "The slab's two sides differ, so its energy and stress are their means, and any pair of numbers is in the order of the terminations.", "The slab is bare and stoichiometric. A learned potential (PET-OMat) chose its cut and starting positions, from which r²SCAN relaxed it, with its middle held.", "The remaining notes are on the crystal's structure and ground state.", "The gap of a halide in r²SCAN is typically 25 to 35% too narrow, by our tests."], "caution": "Some of these results are doubtful; see the notes after them.", "values": {"mean_surface_energy_J_per_m2": null, "ionisation_energy_eV": null, "electron_affinity_eV": null}, "structure": {"cell": {"a": 8.111}, "sites": [["Y", "4a", 0, 0, 0], ["Ga", "4b", 0.5, 0.5, 0.5], ["F", "24e", 0.2675, 0, 0]], "relaxed_in": "r²SCAN", "starting_structure": "a calculated one from the Alexandria database", "slab": {"atoms": 80, "thickness_A": 23.4, "surface_cell": {"a": 5.74, "b": 9.93, "gamma": 90.0}}}, "ground_state": {"method": "r²SCAN", "program": "dft", "energy_above_hull_meV_per_atom": 43, "magnetic_order": "none"}, "notes_on_the_results": {"notes": ["More than 3.5 Å below the face, neighbouring atoms move 0.8 Å against each other as the slab relaxes, so it may no longer be a piece of this crystal. So its figures are unreliable, and none is given as a value."], "on_the_method": {"known_error": "None applies, since it gives no value."}}, "run_times": {"this_property": ["The learned potential PET-OMat, first guess at the structure, which DFT may not use (8 atoms): 8 s on 4 vCPUs (Intel Xeon).", "The learned potential PET-OMat, screening and relaxations of candidate slabs, 3 runs (at most 128 atoms): from 2.0 min (1 face) to 8.5 min (7 faces) on 16 vCPUs, summing to 13 min.", "r²SCAN relaxation in a fixed cell, 2 runs (24 atoms, 9 k-points, cell with vacuum): 17 s (4 steps) and 21 s (5 steps) on 4 vCPUs (Intel Xeon).", "r²SCAN relaxation in a fixed cell, 8 runs (cell with vacuum): from 10 s (40 atoms, 9 k-points, 5 steps) to 2.7 min (80 atoms, 6 k-points, 12 steps) on 16 vCPUs (Intel Xeon), summing to 5.1 min.", "r²SCAN single point, 13 runs: from 4 s (8 atoms, 108 k-points) to 31 s (40 atoms, 16 k-points, cell with vacuum) on 4 vCPUs, summing to 3.7 min.", "r²SCAN single point, 5 runs (12 k-points, cell with vacuum): from 12 s (48 atoms) to 51 s (80 atoms) on 16 vCPUs, summing to 2.6 min.", "r²SCAN single point with band energies, 5 runs (cell with vacuum): from 18 s (40 atoms, 16 k-points, bands at 17 k-points) to 71 s (80 atoms, 12 k-points, bands at 22 k-points) on 16 vCPUs, summing to 2.7 min.", "r²SCAN single point with band energies (8 atoms, 4×4×4 k-mesh, bands at 1 k-point): 3 s on 4 vCPUs (AMD EPYC).", "HSE06 single point (8 atoms, 4×4×4 k-mesh): 7 s on 16 vCPUs (AMD EPYC).", "HSE06 single point, 4 runs (cell with vacuum): from 10 s (24 atoms, 9 k-points) to 39 s (32 atoms, 6 k-points) on 16 vCPUs, summing to 99 s.", "Together these used 7.0 vCPU-hours.", "These runs were for 5 cuts of its faces together."]}}